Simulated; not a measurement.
{"formula": "LiGaSiO4", "space_group": "R3", "property": "electronic permittivity and Born charges", "method": {"name": "HSE06 perturbation theory, with the ions held, on the structure from r²SCAN", "program": "dft", "known_error": "In our tests of HSE06 on 19 crystals without moments, the electronic permittivity was typically 2% from the measured one, and at worst 35% too low."}, "notes": ["The indices and the reflectance, at normal incidence, hold well below the gap and above the vibrations, and the polarisability is by Clausius and Mossotti's relation. A single permittivity is a mean over directions, and the single index and the reflectance follow from the mean electronic permittivity. The principal indices are listed lowest first, and the birefringence is their spread.", "Tensors have x along a and y in the plane of a and b, and a Born tensor is that of the atom at its site's listed position, with a row for each direction of the field. An element's sites are numbered in the structure's order.", "The structure's stability wasn't tested in HSE06.", "The remaining notes are on the crystal's structure and ground state.", "The gap in r²SCAN is typically 20 to 30% too narrow, by our tests."], "structure": {"cell": {"a": 13.642, "c": 9.082}, "sites": [["Li", "9b", 0.0168, 0.2069, 0], ["Li", "9b", 0.143, 0.6881, 0.1639], ["Ga", "9b", 0.0194, 0.2152, 0.3319], ["Ga", "9b", 0.1376, 0.6805, 0.4985], ["Si", "9b", 0.0126, 0.2099, 0.6666], ["Si", "9b", 0.1373, 0.6833, 0.833], ["O", "9b", 0.0016, 0.3235, 0.6655], ["O", "9b", 0.0123, 0.6714, 0.8334], ["O", "9b", 0.0733, 0.2034, 0.5141], ["O", "9b", 0.0818, 0.207, 0.81], ["O", "9b", 0.1038, 0.2149, 0.1759], ["O", "9b", 0.2024, 0.7394, 0.678], ["O", "9b", 0.2109, 0.7576, 0.974], ["O", "9b", 0.2173, 0.7682, 0.342]], "relaxed_in": "r²SCAN", "starting_structure": "a measured one from the Crystallography Open Database"}, "values": {"electronic_permittivity": 2.6, "refractive_index": 1.61, "principal_refractive_indices": [1.607, 1.607, 1.627], "birefringence": 0.02, "reflectance_below_the_gap": 0.055, "electronic_polarisability_Å3_per_formula_unit": 6.76, "electronic_permittivity_tensor": [[2.58, 0, 0], [0, 2.58, 0], [0, 0, 2.65]], "born_charges_e": [{"site": "Li1", "mean": 1.05, "tensor": [[1.05, 0.03, 0.02], [0.02, 1.03, -0.02], [0.01, -0.01, 1.09]]}, {"site": "Li2", "mean": 1.06, "tensor": [[1.03, -0.03, 0.01], [-0.03, 1.06, -0.02], [0, 0.01, 1.09]]}, {"site": "Ga1", "mean": 2.82, "tensor": [[2.67, 0.24, -0.27], [0.07, 2.89, 0.1], [0.13, 0.2, 2.89]]}, {"site": "Ga2", "mean": 2.81, "tensor": [[2.6, 0.04, -0.18], [0.17, 2.94, -0.11], [-0.1, 0.2, 2.88]]}, {"site": "Si1", "mean": 3.13, "tensor": [[3.25, -0.12, 0.38], [0.3, 2.95, -0.06], [-0.39, -0.21, 3.17]]}, {"site": "Si2", "mean": 3.16, "tensor": [[3.06, -0.01, 0.27], [-0.33, 3.2, 0.38], [0.01, -0.41, 3.21]]}, {"site": "O1", "mean": -1.73, "tensor": [[-2.14, 0.44, -0.01], [0.3, -1.79, -0.01], [0.08, 0.04, -1.25]]}, {"site": "O2", "mean": -1.73, "tensor": [[-2.34, 0.19, 0], [0.32, -1.59, -0.04], [0.05, 0.04, -1.26]]}, {"site": "O3", "mean": -1.75, "tensor": [[-1.62, 0, 0.14], [-0.04, -1.15, 0.1], [0.24, 0.02, -2.47]]}, {"site": "O4", "mean": -1.77, "tensor": [[-2.33, 0.04, -0.64], [-0.07, -1.15, -0.03], [-0.46, 0.05, -1.82]]}, {"site": "O5", "mean": -1.77, "tensor": [[-2.54, 0.08, 0.37], [0.15, -1.16, 0.02], [0.46, -0.08, -1.61]]}, {"site": "O6", "mean": -1.74, "tensor": [[-1.24, -0.19, 0.05], [-0.16, -1.5, -0.02], [0.13, 0.18, -2.47]]}, {"site": "O7", "mean": -1.77, "tensor": [[-1.51, -0.6, -0.34], [-0.51, -1.97, -0.54], [-0.28, -0.4, -1.85]]}, {"site": "O8", "mean": -1.76, "tensor": [[-1.55, -0.53, 0.1], [-0.63, -2.13, 0.36], [0.26, 0.37, -1.59]]}]}, "ground_state": {"method": "r²SCAN", "program": "dft", "energy_above_hull_meV_per_atom": 0, "magnetic_order": "none"}, "run_times": {"this_property": ["HSE06 single point (42 atoms, 2×2×2 k-mesh): 24 s on 16 vCPUs (Intel Xeon).", "HSE06 DFPT permittivity and Born charges with their ground state (42 atoms, 2×2×2 k-mesh, further k-points of its own for the field's response): 2.4 min on 16 vCPUs (Intel Xeon).", "Together these used 45 vCPU-minutes."]}}